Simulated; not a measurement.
{"material": "amorphous Sn₆₀In₄₀ oxide", "family": "amorphous oxide semiconductors", "design": {"base": "In", "second": "Sn", "second_percent": 60, "third": null, "third_percent": 0, "fourth": null, "fourth_percent": 0}, "nominal_atomic_percent": {"In": 14.29, "O": 64.29, "Sn": 21.43}, "method": "One cell of this glass, which learned potentials quenched from the melt and DFT then relaxed. One cell's values scatter about the glass's. Springs kept the hot anions from pairing. So fast a quench leaves more disorder than a real glass has, and the composition may really crystallise or unmix. VASP then calculated the cells in r²SCAN+rVV10 at one k-point, without spin. A cell counts as relaxed if no force is over 0.15 eV/Å. A learned potential proposes how the ions follow a strain or a field, and directions in which it slides are pinned. That can leave one cell's modulus a fifth too high. The moduli are Voigt's averages, an upper bound. Neighbours are counted within 1.32 times the cation's usual distance to its three nearest anions, and their means are over the cations. The mean bond length averages each kind of bond's median. The formation energy is from the elements' crystals and molecules, whose runs had their own cutoff and k-meshes, with no correction. The electrons' responses are plain r²SCAN's. The spectrum is of independent electrons on a finer mesh, with the empty bands raised by HSE06's shift. Tauc's line is fitted where α is 30,000 to 200,000 per cm, and no gap is given where it ends well below the cells' lowest transitions. The index is at 633 nm, from ε∞ in a finite field, with that spectrum's dispersion.", "check_against_measurements": {"summary": "Against measurements on dense films and bulk glasses of oxides and oxynitrides, this method's mean error, and its root-mean-square error in a change, were: density 1% low and 5% (45 cases); Young's modulus 18% low and 21% (29 cases); index 1% high and 3% (34 cases); dielectric constant κ 3% low and 37% (76 cases); Tauc gap 13% low and 23% (31 cases, and 1 with no value). Over amorphous materials of all sorts, they were 1% high and 2% for 50 bond lengths, and 1% high and 13% for 53 coordination numbers. No formation energy or thermal conductivity was compared.", "properties": {"density": {"bar": "met", "least_change_taken_as_resolved": "12%"}, "Young's modulus": {"bar": "missed, with an error in a change of 21% (23% among films), against a bar of 11% and 64% for predicting no change", "least_change_taken_as_resolved": "26%"}, "refractive index": {"bar": "missed, with an error in a change of 4.1% among films, against a bar of 3.5% and 19% for predicting no change", "least_change_taken_as_resolved": "7%"}, "dielectric constant κ": {"bar": "missed, with an error in a change of 37% (45% among films), against a bar of 15% and 90% for predicting no change", "least_change_taken_as_resolved": "57%"}, "mean bond length": {"bar": "missed, with an error in a change of 2.7% among films, against a bar of 2% and 22% for predicting no change", "least_change_taken_as_resolved": "4%"}, "mean coordination number": {"bar": "missed, with an error in a change of 13% (15% among films), against a bar of 10% and 69% for predicting no change", "least_change_taken_as_resolved": "17%"}}}, "atoms_in_the_cell": {"In": 14, "O": 63, "Sn": 21}, "density_g_per_cm3": 6.609, "youngs_modulus_gpa": 113.988, "mean_coordination": 5.8, "mean_bond_length_angstrom": 2.109, "formation_energy_ev_per_atom": -1.772, "bulk_modulus_gpa": 111.591, "shear_modulus_gpa": 42.861, "failures": [], "structure_from_the_learned_potential": {"cubic_cell_side_angstrom": 10.881, "positions_angstrom": {"In": [[3.217, 4.407, 0.916], [9.08, 4.912, 10.241], [5.981, 2.198, 4.094], [1.863, 5.229, 8.212], [4.904, 4.595, 6.133], [8.108, 2.098, 1.431], [7.724, 8.352, 5.07], [8.318, 1.592, 8.832], [10.644, 10.511, 8.028], [9.042, 7.296, 1.667], [1.739, 7.261, 3.536], [4.172, 7.23, 9.583], [8.95, 1.471, 5.324], [10.698, 7.439, 6.877]], "O": [[10.741, 0.49, 4.6], [4.286, 2.919, 10.629], [4.064, 3.67, 7.878], [1.875, 1.342, 5.831], [5.121, 5.468, 10.092], [8.947, 3.652, 8.659], [4.818, 5.099, 2.07], [8.2, 10.465, 4.499], [3.298, 9.133, 5.4], [1.384, 3.295, 0.739], [9.291, 3.691, 5.618], [0.837, 7.083, 8.692], [9.628, 1.203, 7.294], [10.614, 5.953, 0.543], [1.697, 0.509, 8.603], [9.048, 8.655, 6.688], [4.028, 0.735, 7.728], [7.265, 6.004, 2.676], [3.686, 6.307, 7.642], [4.001, 8.888, 8.188], [3.53, 8.043, 2.949], [2.743, 0.192, 3.656], [9.344, 9.341, 9.252], [2.716, 8.62, 10.459], [8.213, 2.668, 3.472], [6.307, 8.003, 6.711], [6.204, 4.275, 4.497], [9.545, 3.552, 0.983], [9.193, 8.114, 3.508], [10.015, 5.237, 3.449], [1.565, 3.148, 8.83], [1.0, 6.511, 5.274], [4.104, 2.773, 5.208], [1.82, 5.629, 2.24], [5.332, 0.244, 4.974], [6.103, 1.887, 2.023], [4.367, 6.342, 5.042], [10.675, 8.616, 0.787], [2.479, 5.856, 10.321], [5.947, 8.426, 3.955], [3.482, 2.544, 2.309], [10.56, 5.337, 7.125], [0.886, 9.322, 6.792], [5.059, 10.762, 10.366], [7.997, 6.471, 0.141], [0.952, 3.358, 3.757], [1.93, 4.032, 6.386], [7.944, 9.174, 1.144], [9.747, 0.377, 1.873], [8.193, 6.127, 5.482], [8.57, 6.574, 8.449], [7.005, 1.986, 5.968], [7.907, 0.752, 10.713], [6.313, 1.956, 8.583], [6.215, 8.258, 9.67], [7.227, 10.439, 7.853], [4.986, 10.347, 1.946], [6.48, 4.69, 7.576], [7.061, 3.845, 10.809], [2.663, 0.631, 0.144], [10.432, 0.841, 10.017], [0.79, 9.09, 3.738], [5.474, 7.465, 1.193]], "Sn": [[6.061, 9.286, 0.525], [8.453, 4.997, 7.187], [9.834, 10.021, 3.427], [1.543, 10.306, 5.183], [4.399, 9.798, 3.771], [1.074, 7.372, 10.641], [4.474, 1.298, 0.987], [5.619, 3.684, 9.22], [6.361, 5.577, 0.794], [9.4, 10.238, 0.177], [2.705, 2.284, 7.351], [7.673, 8.449, 8.254], [5.885, 0.678, 6.966], [4.323, 7.823, 6.506], [8.109, 4.678, 4.05], [2.586, 2.196, 4.04], [0.293, 4.586, 5.312], [0.214, 4.381, 1.966], [3.312, 10.352, 9.34], [5.127, 6.762, 3.179], [1.238, 1.827, 10.279]]}}, "structure_relaxed_by_dft": {"cubic_cell_side_angstrom": 10.868, "positions_angstrom": {"In": [[3.211, 4.398, 0.917], [9.084, 4.904, 10.224], [5.968, 2.188, 4.091], [1.864, 5.222, 8.204], [4.881, 4.591, 6.124], [8.095, 2.1, 1.425], [7.716, 8.351, 5.059], [8.311, 1.583, 8.835], [10.621, 10.482, 8.004], [9.045, 7.271, 1.683], [1.738, 7.253, 3.527], [4.177, 7.228, 9.574], [8.941, 1.478, 5.314], [10.68, 7.428, 6.869]], "O": [[10.731, 0.499, 4.598], [4.281, 2.915, 10.615], [4.051, 3.669, 7.875], [1.869, 1.336, 5.829], [5.134, 5.469, 10.068], [8.936, 3.638, 8.648], [4.813, 5.094, 2.055], [8.182, 10.461, 4.485], [3.288, 9.114, 5.388], [1.384, 3.28, 0.741], [9.281, 3.685, 5.609], [0.84, 7.088, 8.681], [9.608, 1.192, 7.28], [10.622, 5.945, 0.543], [1.682, 0.493, 8.598], [9.041, 8.657, 6.679], [4.018, 0.746, 7.731], [7.255, 6.004, 2.677], [3.683, 6.294, 7.63], [3.992, 8.886, 8.168], [3.526, 8.031, 2.933], [2.741, 0.193, 3.643], [9.333, 9.32, 9.247], [2.71, 8.624, 10.445], [8.203, 2.671, 3.463], [6.297, 8.002, 6.694], [6.183, 4.273, 4.489], [9.546, 3.537, 0.972], [9.194, 8.102, 3.52], [9.993, 5.236, 3.433], [1.55, 3.144, 8.815], [0.986, 6.502, 5.261], [4.093, 2.763, 5.209], [1.827, 5.607, 2.251], [5.315, 0.235, 4.98], [6.095, 1.884, 2.02], [4.347, 6.336, 5.026], [10.671, 8.612, 0.785], [2.487, 5.855, 10.31], [5.944, 8.415, 3.94], [3.482, 2.545, 2.315], [10.548, 5.325, 7.131], [0.888, 9.301, 6.77], [5.054, 10.749, 10.348], [8.008, 6.459, 0.143], [0.942, 3.349, 3.754], [1.934, 4.032, 6.367], [7.943, 9.144, 1.15], [9.744, 0.377, 1.873], [8.18, 6.121, 5.477], [8.555, 6.57, 8.435], [6.993, 1.989, 5.963], [7.878, 0.726, 10.715], [6.306, 1.951, 8.58], [6.21, 8.25, 9.658], [7.212, 10.425, 7.863], [4.985, 10.338, 1.944], [6.468, 4.676, 7.559], [7.06, 3.835, 10.805], [2.658, 0.639, 0.15], [10.397, 0.849, 10.011], [0.793, 9.081, 3.722], [5.466, 7.464, 1.183]], "Sn": [[6.065, 9.287, 0.524], [8.438, 4.987, 7.181], [9.825, 10.011, 3.425], [1.542, 10.293, 5.17], [4.394, 9.781, 3.762], [1.079, 7.37, 10.628], [4.464, 1.298, 0.989], [5.614, 3.679, 9.21], [6.362, 5.578, 0.786], [9.391, 10.219, 0.184], [2.7, 2.284, 7.34], [7.662, 8.438, 8.244], [5.876, 0.678, 6.963], [4.317, 7.814, 6.496], [8.09, 4.672, 4.045], [2.577, 2.191, 4.038], [0.287, 4.582, 5.308], [0.216, 4.368, 1.966], [3.309, 10.344, 9.332], [5.121, 6.751, 3.17], [1.226, 1.82, 10.265]]}}, "run_times": ["melt and quench on the learned potential PET-MAD-S 1.6, 6 runs (98 atoms): 6,487 to 17,999 s each on 4 vCPUs (AMD EPYC).", "r²SCAN+rVV10 relaxation in VASP, 6 runs (98 atoms): 391 to 2,190 s each on 16 vCPUs (AMD EPYC, Intel Xeon).", "r²SCAN response to a field in VASP, 4 runs (98 atoms): 2,115 to 4,206 s each on 16 vCPUs (AMD EPYC).", "r²SCAN+rVV10 force constants in VASP, 4 runs (98 atoms): 833 to 1,812 s each on 16 vCPUs (AMD EPYC, Intel Xeon).", "r²SCAN+rVV10 elastic constants in VASP, 6 runs (98 atoms): 1,360 to 2,869 s each on 16 vCPUs (AMD EPYC, Intel Xeon).", "HSE06 levels in VASP, 4 runs (98 atoms): 225 to 320 s each on 16 vCPUs (AMD EPYC, Intel Xeon).", "r²SCAN optical spectrum in VASP, 4 runs (98 atoms): 1,188 to 1,958 s each on 16 vCPUs (AMD EPYC, Intel Xeon)."]}